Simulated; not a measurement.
{"formula": "Ba2Ca6Ir", "space_group": "Fm-3m", "property": "Bader charges", "method": {"name": "r²SCAN, with Bader's analysis of the density", "program": "our DFT code", "known_error": "In our tests on over 100 crystals, our DFT code's and VASP's mean charges of an element differed by 0.01 e in the median, and by about 0.3 e at most, in perchlorates, where our DFT code's match a calculation with all the electrons."}, "notes": ["A Bader charge is not an oxidation state: in a salt it's usually smaller, and in an alloy it also counts how the atoms share the space.", "Our own script averages the atoms' charges, and gives any maximum of the density on a bond between two like atoms of a non-metal or metalloid to those atoms.", "Electrons between the atoms, as in an electride, count as an atom's unless the density has a maximum there.", "The values leave out spin–orbit coupling."], "caution": "The crystal's structure or ground state is in some doubt; see the notes after the results.", "values": {"mean_charges_e": {"Ba": 0.62, "Ca": 0.43, "Ir": -3.84}, "mean_basin_volumes_Å3": {"Ba": 45.2, "Ca": 38.3, "Ir": 70.4}}, "structure": {"cell": {"a": 11.605}, "sites": [["Ba", "8c", 0.25, 0.25, 0.25], ["Ca", "24e", 0.2397, 0, 0], ["Ir", "4a", 0, 0, 0]], "relaxed_in": "r²SCAN", "starting_structure": "a calculated one from the Alexandria database"}, "ground_state": {"method": "r²SCAN", "program": "our DFT code", "energy_above_hull_meV_per_atom": 19, "magnetic_order": "ferromagnetic"}, "notes_on_the_results": {"notes": ["The remaining notes are on the crystal's structure and ground state.", "DFT often gives a metal weak moments that the real one lacks, so this one's may not be real."]}, "run_times": {"this_property": ["Our DFT code, r²SCAN single point with Bader charges, 2 runs (9 atoms, 6×6×6 k-mesh, spin-polarised): 69 to 71 s each on 4 vCPUs (AMD EPYC)."]}}